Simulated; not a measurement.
{"formula": "BaSrIn2Cl6", "space_group": "R3", "property": "effective masses", "method": {"name": "r²SCAN+rVV10 without spin–orbit coupling or phonons, as the bare bands' conductivity masses, averaged over each edge's carriers at 300 K", "program": "The DFT code and BoltzTraP2 26.3.1", "known_error": "In our tests against HSE06 with spin–orbit coupling, r²SCAN's mean masses were 8% off for the electrons of 12 semiconductors and 13% off for the holes of nine, which were mostly too light."}, "notes": ["A carrier's mass is the harmonic mean over directions.", "The distance to the next band is the least at one k-point, among the states within 0.1 eV of the edge.", "Spin–orbit coupling on its heavy atoms can change the masses markedly.", "Coordinates of k are in the reciprocal axes of the conventional cell.", "The remaining notes are on the crystal's structure and ground state.", "The gap of a halide in r²SCAN+rVV10 is typically 25 to 35% too narrow, by our tests."], "caution": "The crystal's structure or ground state is in some doubt; see the notes after the results.", "structure": {"cell": {"a": 8.124, "c": 16.287}, "sites": [["Ba", "3a", 0, 0, 0], ["Sr", "3a", 0, 0, 0.4866], ["In", "3a", 0, 0, 0.2378], ["In", "3a", 0, 0, 0.7415], ["Cl", "9b", 0.0855, 0.7074, 0.5326], ["Cl", "9b", 0.0866, 0.4053, 0.0268]], "relaxed_in": "r²SCAN+rVV10", "starting_structure": "a calculated one from the Alexandria database"}, "values": {"electron_mass_mₑ": 1.3, "electron_masses_by_direction_mₑ": {"in the ab plane": 1.6, "along c": 0.93}, "electron_density_of_states_mass_mₑ": 3.1, "effective_density_of_conduction_states_at_300_K_per_cm3": 1.4e+20, "conduction_bottom_at": "zone-boundary point k = (0, 0.5, 1)", "distance_to_the_next_conduction_band_eV": 0.18, "hole_mass_mₑ": 2.1, "hole_masses_by_direction_mₑ": {"in the ab plane": 2.1, "along c": 2.2}, "hole_density_of_states_mass_mₑ": 2.5, "effective_density_of_valence_states_at_300_K_per_cm3": 9.8e+19, "valence_top_at": "near k = (0, 0, 1.33)", "distance_to_the_next_valence_band_eV": 0.09}, "ground_state": {"method": "r²SCAN+rVV10", "program": "dft", "energy_above_hull_meV_per_atom": 102, "magnetic_order": "none"}, "notes_on_the_results": {"notes": ["The remaining notes are on the crystal's structure and ground state.", "The crystal's relaxation moved far from the starting structure."]}, "run_times": {"this_property": ["r²SCAN+rVV10 single point with band energies, 2 runs (10 atoms, 50 k-points): 13 s (bands at 1 k-point) and 26 s (bands at 30 k-points) on 4 vCPUs (Intel Xeon).", "r²SCAN+rVV10 single point with band energies, 4 runs (10 atoms, 50 k-points): from 11 s (bands at 224 k-points) to 30 s (bands at 320 k-points) on 16 vCPUs, summing to 79 s.", "BoltzTraP2, band interpolation and Boltzmann transport (10 atoms, 5 bands, 484 irreducible k-points): 4 s on 4 vCPUs (AMD EPYC).", "Together these used 24 vCPU-minutes."]}}